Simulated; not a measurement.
{"material": "amorphous Hf₇₁Si₂₉ oxynitride with 43% N", "family": "amorphous high-κ oxides", "design": {"base": "Hf", "second": "Si", "second_percent": 29, "third": null, "third_percent": 0, "fourth": null, "fourth_percent": 0, "nitrogen": 43}, "nominal_atomic_percent": {"Hf": 26.83, "N": 26.75, "O": 35.46, "Si": 10.96}, "method": "One cell of this glass, which learned potentials quenched from the melt and DFT then relaxed. One cell's values scatter about the glass's. Springs kept the hot anions from pairing. So fast a quench leaves more disorder than a real glass has, and the composition may really crystallise or unmix. VASP then calculated the cells in r²SCAN+rVV10 at one k-point, without spin. A cell counts as relaxed if no force is over 0.15 eV/Å. A learned potential proposes how the ions follow a strain or a field, and directions in which it slides are pinned. That can leave one cell's modulus a fifth too high. The moduli are Voigt's averages, an upper bound. Neighbours are counted within 1.32 times the cation's usual distance to its three nearest anions, and their means are over the cations. The mean bond length averages each kind of bond's median. The formation energy is from the elements' crystals and molecules, whose runs had their own cutoff and k-meshes, with no correction. The electrons' responses are plain r²SCAN's. The spectrum is of independent electrons on a finer mesh, with the empty bands raised by HSE06's shift. Tauc's line is fitted where α is 30,000 to 200,000 per cm, and no gap is given where it ends well below the cells' lowest transitions. The index is at 633 nm, from ε∞ in a finite field, with that spectrum's dispersion.", "check_against_measurements": {"summary": "Against measurements on dense films and bulk glasses of oxides and oxynitrides, this method's mean error, and its root-mean-square error in a change, were: density 1% low and 5% (45 cases); Young's modulus 18% low and 21% (29 cases); index 1% high and 3% (34 cases); dielectric constant κ 3% low and 37% (76 cases); Tauc gap 13% low and 23% (31 cases, and 1 with no value). Over amorphous materials of all sorts, they were 1% high and 2% for 50 bond lengths, and 1% high and 13% for 53 coordination numbers. No formation energy or thermal conductivity was compared.", "properties": {"density": {"bar": "met", "least_change_taken_as_resolved": "12%"}, "Young's modulus": {"bar": "missed, with an error in a change of 21% (23% among films), against a bar of 11% and 64% for predicting no change", "least_change_taken_as_resolved": "26%"}, "refractive index": {"bar": "missed, with an error in a change of 4.1% among films, against a bar of 3.5% and 19% for predicting no change", "least_change_taken_as_resolved": "7%"}, "dielectric constant κ": {"bar": "missed, with an error in a change of 37% (45% among films), against a bar of 15% and 90% for predicting no change", "least_change_taken_as_resolved": "57%"}, "Tauc gap": {"bar": "missed, with an error in a change of 23%, against a bar of 9% and 39% for predicting no change", "least_change_taken_as_resolved": "26%"}, "mean bond length": {"bar": "missed, with an error in a change of 2.7% among films, against a bar of 2% and 22% for predicting no change", "least_change_taken_as_resolved": "4%"}, "mean coordination number": {"bar": "missed, with an error in a change of 13% (15% among films), against a bar of 10% and 69% for predicting no change", "least_change_taken_as_resolved": "17%"}}}, "atoms_in_the_cell": {"Hf": 28, "N": 28, "O": 36, "Si": 11}, "density_g_per_cm3": 7.823, "youngs_modulus_gpa": 154.5, "mean_coordination": 5.205, "mean_bond_length_angstrom": 2.031, "formation_energy_ev_per_atom": -2.587, "bulk_modulus_gpa": 136.322, "shear_modulus_gpa": 58.919, "failures": [], "structure_from_the_learned_potential": {"cubic_cell_side_angstrom": 11.006, "positions_angstrom": {"Hf": [[5.45, 2.317, 9.952], [8.788, 1.123, 8.774], [1.235, 9.856, 2.554], [4.694, 8.099, 6.439], [1.216, 2.65, 7.605], [4.538, 2.625, 6.761], [7.92, 9.971, 5.692], [3.582, 10.802, 8.964], [6.636, 9.298, 2.418], [2.104, 2.328, 0.233], [3.091, 5.297, 5.661], [3.804, 5.206, 8.85], [3.776, 10.83, 1.211], [2.295, 1.763, 3.586], [5.224, 0.399, 4.514], [7.38, 3.894, 1.514], [0.918, 5.113, 10.375], [7.872, 2.961, 6.005], [3.837, 7.751, 2.948], [5.287, 5.965, 0.888], [1.273, 8.135, 5.631], [9.066, 0.84, 3.143], [0.52, 10.435, 8.516], [10.313, 5.714, 5.463], [6.273, 5.573, 4.742], [8.766, 9.426, 10.884], [2.583, 7.857, 10.696], [0.067, 0.368, 5.543]], "N": [[2.738, 9.011, 1.492], [9.837, 10.62, 9.672], [3.769, 1.205, 10.54], [4.437, 6.832, 4.722], [1.037, 4.317, 1.423], [8.1, 4.71, 5.146], [10.961, 1.647, 3.105], [5.351, 9.219, 8.325], [9.697, 10.258, 4.406], [5.075, 0.964, 8.056], [1.268, 6.151, 5.934], [8.36, 10.601, 1.482], [9.804, 5.164, 9.731], [7.695, 0.153, 7.418], [0.983, 2.311, 5.447], [9.276, 1.942, 5.026], [10.467, 8.767, 2.216], [0.893, 6.972, 0.38], [5.802, 9.961, 5.95], [2.004, 0.792, 8.16], [7.32, 1.435, 10.361], [2.89, 3.837, 7.283], [9.263, 7.505, 0.139], [10.286, 7.566, 4.837], [4.703, 6.949, 10.115], [1.852, 0.639, 1.511], [3.469, 5.927, 1.839], [5.678, 7.641, 1.845]], "O": [[5.309, 3.714, 8.533], [0.254, 9.662, 6.704], [10.763, 4.144, 7.249], [8.421, 8.502, 6.953], [1.947, 9.329, 9.44], [2.526, 4.256, 3.895], [1.961, 8.283, 3.797], [10.478, 1.138, 7.51], [2.938, 8.906, 6.525], [7.169, 11.005, 3.935], [5.868, 10.978, 1.271], [7.976, 8.426, 3.722], [6.371, 5.006, 2.752], [1.638, 10.855, 4.321], [6.209, 1.959, 5.566], [3.982, 6.385, 7.272], [10.671, 4.283, 3.902], [7.452, 1.932, 2.09], [6.604, 6.785, 6.489], [3.123, 3.023, 1.894], [3.649, 1.543, 5.319], [7.676, 6.845, 9.011], [4.065, 0.903, 2.95], [7.453, 5.503, 0.217], [0.783, 2.978, 9.708], [5.669, 3.68, 0.425], [9.126, 5.943, 7.241], [2.958, 4.132, 10.39], [8.469, 3.287, 8.019], [2.096, 6.281, 9.249], [6.868, 8.981, 10.553], [4.284, 9.509, 10.572], [10.133, 6.122, 2.29], [5.087, 4.278, 5.612], [9.368, 3.726, 1.63], [4.906, 9.577, 3.429]], "Si": [[9.634, 8.639, 3.738], [8.571, 6.239, 10.284], [7.904, 7.07, 7.415], [2.588, 4.543, 2.264], [6.033, 10.634, 7.55], [10.705, 2.696, 4.416], [7.239, 0.774, 0.914], [10.539, 7.343, 1.259], [10.579, 4.568, 2.224], [9.532, 4.571, 8.193], [5.449, 8.526, 9.889]]}}, "structure_relaxed_by_dft": {"cubic_cell_side_angstrom": 11.002, "positions_angstrom": {"Hf": [[5.448, 2.312, 9.947], [8.8, 1.134, 8.772], [1.222, 9.86, 2.557], [4.69, 8.092, 6.439], [1.213, 2.652, 7.607], [4.539, 2.628, 6.758], [7.911, 9.968, 5.687], [3.586, 10.793, 8.969], [6.625, 9.294, 2.41], [2.101, 2.308, 0.216], [3.087, 5.295, 5.659], [3.814, 5.199, 8.848], [3.786, 10.816, 1.221], [2.313, 1.776, 3.586], [5.22, 0.406, 4.516], [7.378, 3.893, 1.519], [0.925, 5.118, 10.365], [7.853, 2.969, 6.007], [3.815, 7.756, 2.945], [5.28, 5.939, 0.899], [1.272, 8.128, 5.635], [9.056, 0.848, 3.143], [0.522, 10.439, 8.513], [10.293, 5.699, 5.451], [6.27, 5.587, 4.732], [8.781, 9.433, 10.894], [2.597, 7.856, 10.68], [0.088, 0.358, 5.532]], "N": [[2.721, 9.01, 1.489], [9.838, 10.637, 9.674], [3.781, 1.191, 10.544], [4.417, 6.831, 4.729], [1.038, 4.306, 1.419], [8.106, 4.718, 5.139], [10.979, 1.631, 3.105], [5.378, 9.204, 8.334], [9.704, 10.252, 4.396], [5.08, 0.959, 8.059], [1.262, 6.145, 5.939], [8.364, 10.61, 1.488], [9.803, 5.178, 9.72], [7.695, 0.161, 7.417], [0.986, 2.312, 5.451], [9.261, 1.973, 5.014], [10.445, 8.764, 2.203], [0.897, 6.966, 0.376], [5.803, 9.959, 5.952], [2.01, 0.807, 8.19], [7.322, 1.437, 10.349], [2.889, 3.84, 7.271], [9.251, 7.499, 0.141], [10.287, 7.566, 4.842], [4.701, 6.942, 10.112], [1.872, 0.646, 1.518], [3.458, 5.926, 1.843], [5.666, 7.629, 1.853]], "O": [[5.306, 3.699, 8.513], [0.267, 9.659, 6.701], [10.757, 4.155, 7.233], [8.423, 8.517, 6.969], [1.936, 9.331, 9.44], [2.527, 4.234, 3.894], [1.949, 8.289, 3.797], [10.481, 1.132, 7.504], [2.933, 8.902, 6.544], [7.168, 0.013, 3.936], [5.87, 10.975, 1.261], [7.958, 8.428, 3.735], [6.356, 5.008, 2.745], [1.656, 10.847, 4.322], [6.201, 1.952, 5.561], [3.987, 6.376, 7.275], [10.668, 4.273, 3.895], [7.444, 1.935, 2.088], [6.602, 6.801, 6.476], [3.119, 3.015, 1.877], [3.645, 1.542, 5.319], [7.652, 6.849, 9.012], [4.077, 0.907, 2.944], [7.451, 5.491, 0.216], [0.764, 2.997, 9.697], [5.672, 3.676, 0.419], [9.112, 5.953, 7.234], [2.957, 4.118, 10.378], [8.466, 3.296, 8.014], [2.11, 6.274, 9.249], [6.87, 8.977, 10.593], [4.274, 9.487, 10.571], [10.131, 6.11, 2.286], [5.098, 4.278, 5.601], [9.362, 3.71, 1.628], [4.891, 9.569, 3.409]], "Si": [[9.622, 8.629, 3.736], [8.563, 6.239, 10.278], [7.894, 7.082, 7.418], [2.581, 4.537, 2.259], [6.042, 10.621, 7.559], [10.707, 2.684, 4.408], [7.243, 0.777, 0.907], [10.534, 7.333, 1.253], [10.577, 4.555, 2.218], [9.524, 4.582, 8.184], [5.458, 8.512, 9.896]]}}, "run_times": ["melt and quench on the learned potential PET-MAD-S 1.6 (with VASP's single points, to correct its pressure), 6 runs (98 to 103 atoms): 4,987 to 12,301 s each on 4 vCPUs (AMD EPYC).", "r²SCAN+rVV10 relaxation in VASP, 6 runs (98 to 103 atoms): 270 to 1,032 s each on 16 vCPUs (AMD EPYC, Intel Xeon).", "r²SCAN response to a field in VASP, 4 runs (98 to 103 atoms): 742 to 1,768 s each on 16 vCPUs (AMD EPYC, Intel Xeon).", "r²SCAN+rVV10 force constants in VASP, 4 runs (98 to 103 atoms): 630 to 829 s each on 16 vCPUs (AMD EPYC).", "r²SCAN+rVV10 elastic constants in VASP, 6 runs (98 to 103 atoms): 851 to 1,272 s each on 16 vCPUs (AMD EPYC, Intel Xeon).", "HSE06 levels in VASP, 4 runs (98 to 103 atoms): 139 to 228 s each on 16 vCPUs (AMD EPYC, Intel Xeon).", "r²SCAN optical spectrum in VASP, 4 runs (98 to 103 atoms): 401 to 884 s each on 16 vCPUs (AMD EPYC, Intel Xeon)."]}